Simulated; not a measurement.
{"formula": "BaLa7Mn8O24", "space_group": "Pm-3m", "property": "electric field gradients and quadrupole couplings", "method": {"name": "r²SCAN+U (U = 1.7 eV on Mn)", "program": "dft", "known_error": "In our tests on 74 crystals, none a known magnet or with a U, 83 quadrupole couplings lay typically 10% from the measured ones, but small ones can be far off, and in four salts with nearly degenerate d orbitals Fe's Mössbauer splittings were mostly 1.6 to 3 times too large."}, "notes": ["The gradients are for atoms at rest. Vzz is the tensor's principal value of largest size. A coupling is the size of eQVzz/h, for the isotope's tabulated quadrupole moment Q (Stone, IAEA, INDC(NDS)-0833, 2021). A site's number counts its element's sites in the structure's order.", "The gradients are those of the magnetic state, whose order, uneven filling of the orbitals or slight distortion can give a site a gradient or an asymmetry that the structure's symmetry forbids. Where it makes a site's atoms differ, the largest is given. An NQR line leaves out the hyperfine field of that order, which would split it.", "The remaining notes are on the crystal's structure and ground state.", "r²SCAN+U can choose the wrong magnetic order, or give one to a crystal that really has none."], "caution": "Some of these results are doubtful; see the notes after them.", "values": {"sites": {"Ba": {"Vzz_1e21_V_per_m2": 0.0}, "La1": {"Vzz_1e21_V_per_m2": 0.0}, "La2": {"Vzz_1e21_V_per_m2": 4.71, "asymmetry": 0.0, "isotope": "139La", "quadrupole_coupling_size_MHz": 23.5, "highest_NQR_line_MHz": 5.03}, "La3": {"Vzz_1e21_V_per_m2": 1.67, "asymmetry": 0.0, "isotope": "139La", "quadrupole_coupling_size_MHz": 8.3, "highest_NQR_line_MHz": 1.78}, "Mn": {"Vzz_1e21_V_per_m2": 0.42, "asymmetry": 0.0, "Vzz_axis": "along ⟨111⟩", "isotope": "55Mn", "quadrupole_coupling_size_MHz": 3.37, "highest_NQR_line_MHz": 1.01}, "O1": {"Vzz_1e21_V_per_m2": 6.0, "asymmetry": 0.35, "isotope": "17O", "quadrupole_coupling_size_MHz": 3.71, "highest_NQR_line_MHz": 1.09}, "O2": {"Vzz_1e21_V_per_m2": 6.04, "asymmetry": 0.08, "isotope": "17O", "quadrupole_coupling_size_MHz": 3.74, "highest_NQR_line_MHz": 1.12}}}, "structure": {"cell": {"a": 7.814}, "sites": [["Ba", "1a", 0, 0, 0], ["La", "1b", 0.5, 0.5, 0.5], ["La", "3c", 0, 0.5, 0.5], ["La", "3d", 0.5, 0, 0], ["Mn", "8g", 0.2509, 0.2509, 0.2509], ["O", "12i", 0, 0.2584, 0.2584], ["O", "12j", 0.5, 0.2521, 0.2521]], "relaxed_in": "r²SCAN+U (U = 1.7 eV on Mn)", "starting_structure": "a calculated one from the Open Quantum Materials Database"}, "ground_state": {"method": "r²SCAN+U", "program": "dft", "energy_above_hull_meV_per_atom": 21, "magnetic_order": "ferromagnetic", "kind_of_order_is_decided_in_this_method": false}, "notes_on_the_results": {"notes": ["At Mn, a coarser mesh of k-points changes the gradient by 7%.", "Among the atoms of Mn, Vzz lies along 4 different directions.", "By Löwdin's projections, Mn's d orbitals hold 5.07 electrons, and dxy + dx²−y² − (dxz + dyz)/2 − dz² is −0.01, with z along the axis of Vzz. These counts move charge from anions to cations, so they compare only between sites with like neighbours, and to about 0.03 electron. A positive imbalance makes Vzz more positive, but uneven p orbitals, which aren't counted, often outweigh it.", "At La2, La3, O1 and O2, a coarser mesh of k-points may change the gradient by up to a quarter, or by 0.04 × 10²¹ V/m² where it is small.", "The remaining notes are on the crystal's structure and ground state.", "The search of magnetic orders also led to another form, with space group P4/mmm and 11.99 Å³ per atom, which is 5 meV per atom lower, and which the energy above the hull doesn't count.", "The Mn ions lie on a symmetry axis and, by a rough count from the net moment, may have their d level partly filled, and no run started from a Jahn–Teller distortion that alternates from ion to ion. So r²SCAN+U could have missed a gap that needs such a distortion, or an order of the orbitals or charges.", "The electrons with a U may settle in several states, and this is the lowest that a search found in this cell.", "The crystal comes out as a metal with its U, which suits insulators: a U favours moments, and an order of charges or orbitals that would open a gap can be missed."]}, "run_times": {"this_property": ["r²SCAN+U single point with electric field gradients, 2 runs (40 atoms, spin-polarised): 48 s (108 k-points) and 86 s (256 k-points) on 16 vCPUs (Intel Xeon).", "r²SCAN+U single point (40 atoms, 256 k-points, spin-polarised): 1.7 min on 16 vCPUs (Intel Xeon).", "Together these used 63 vCPU-minutes."]}}